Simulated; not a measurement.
{"formula": "Y2FeRhAl4", "space_group": "Amm2", "property": "orbital make-up of the electronic states", "method": {"name": "r²SCAN, with Löwdin's projections of the states", "program": "our DFT code", "known_error": "In our tests on 61 crystals, our DFT code and VASP agreed within 0.05 eV on a centre and 1 point on a share nine times in ten, but another choice of orbitals often changes a share by 10 to 60% of itself, and typically moves a centre by 0.1 eV, or by 0.3 for an early metal's d and 0.7 for a metal's p."}, "notes": ["Our DFT code projects the states on free atoms' orbitals, made orthogonal by Löwdin's method, and our own script averages over energy, so counts and shares are approximate.", "A shell's centre is the mean energy of the middle 80% of its filled states, over all its element's atoms, and its marks are the means around their 10% and 90% points. Its count includes its share of the bonds, so a formally empty shell has one too.", "Energies are from the Fermi level, and states are counted down to −12 eV, or −17 for Y 4d and Al 3p. A shell may have gaps between its marks, so its centre is a mean and needn't be a level. Weight in a distant band can pull a mark far out, and the centre too.", "Densities of states are of both spins, and are converged to about 5%, except beside narrow peaks and in dips. Those at the Fermi level are averaged over about 0.1 eV, so beside a steep edge they take in its tail.", "The rest of the states lies in shells that aren't named, such as most elements' outer s, or in no orbital, as between the atoms. Most metals' empty p shells aren't projected on, so their neighbours' counts and shares take in part of that weight.", "The d shell of Y is wide enough to take in part of the neighbours' states, so its weight in the filled states and at the Fermi level can be too high.", "The remaining notes are on the crystal's structure and ground state.", "r²SCAN puts the magnetic metals Cr, Fe and Co too low in energy beside many of their compounds, so one that has been made can seem unstable, most of all where that element is among its competing phases.", "r²SCAN can give a metal moments that are too large, or that the real one lacks, and can choose the wrong order."], "caution": "The crystal's structure or ground state is in some doubt; see the notes after the results.", "structure": {"cell": {"a": 7.041, "b": 4.121, "c": 10.28}, "sites": [["Y", "2a", 0, 0, 0], ["Y", "2b", 0.5, 0, 0.1311], ["Fe", "2a", 0, 0, 0.2779], ["Rh", "2b", 0.5, 0, 0.854], ["Al", "4c", 0.1936, 0, 0.7199], ["Al", "4c", 0.3041, 0, 0.4122]], "relaxed_in": "r²SCAN", "starting_structure": "a calculated one from the Open Quantum Materials Database"}, "values": {"filled_shells": {"Y 4d": {"electrons_per_atom": 2.1, "centre_eV": -2.26, "lower_mark_eV": -5.7, "upper_mark_eV": -0.3}, "Fe 3d": {"electrons_per_atom": 6.8, "centre_eV": -2.3, "lower_mark_eV": -3.7, "upper_mark_eV": -0.6}, "Rh 4d": {"electrons_per_atom": 8.5, "centre_eV": -2.9, "lower_mark_eV": -4.5, "upper_mark_eV": -1.4}, "Al 3p": {"electrons_per_atom": 2.3, "centre_eV": -2.76, "lower_mark_eV": -6.2, "upper_mark_eV": -0.5}}, "states_at_the_fermi_level_per_eV_per_atom": 0.65, "mean_states_per_eV_per_atom_in_ranges_from_the_fermi_level": {"−1.5 to 0 eV": 0.67, "−0.3 to 0 eV": 0.6, "0 to 0.3 eV": 0.59, "0 to 1.5 eV": 0.49}, "shares_at_the_fermi_level_percent": {"Al 3p": 32, "Y 4d": 32, "Fe 3d": 18, "Rh 4d": 8, "the rest": 10}, "states_at_the_fermi_level_per_eV_per_atom_of_its_element": {"Y 4d": 0.83, "Fe 3d": 0.95, "Rh 4d": 0.4, "Al 3p": 0.42}}, "ground_state": {"method": "r²SCAN", "program": "our DFT code", "energy_above_hull_meV_per_atom": 72, "magnetic_order": "antiferromagnetic"}, "notes_on_the_results": {"notes": ["Within 1.5 eV of the Fermi level the density of states, per eV and atom and averaged over about 0.1 eV, is highest (0.78) at −0.95 eV. Within 1.5 eV of the Fermi level it is lowest (0.37) at +0.45 eV.", "The remaining notes are on the crystal's structure and ground state.", "A non-collinear magnetic order, of which none was calculated, is likely to be lower."]}, "run_times": {"this_property": ["Our DFT code, r²SCAN single point with density of states (16 atoms, 243 k-points, 1,445-point k-mesh for the density of states, spin-polarised): 2.0 min on 16 vCPUs (AMD EPYC)."]}}